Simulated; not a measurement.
{"formula": "Nb2C", "space_group": "Pnnm", "property": "orbital make-up of the electronic states", "method": {"name": "r²SCAN, with Löwdin's projections of the states", "program": "our DFT code", "known_error": "In our tests on 61 crystals, our DFT code and VASP agreed within 0.05 eV on a centre and 1 point on a share nine times in ten, but another choice of orbitals often changes a share by 10 to 60% of itself, and typically moves a centre by 0.1 eV, or by 0.3 for an early metal's d and 0.7 for a metal's p."}, "notes": ["Our DFT code projects the states on free atoms' orbitals, made orthogonal by Löwdin's method, and our own script averages over energy, so counts and shares are approximate.", "A shell's centre is the mean energy of the middle 80% of its filled states, over all its element's atoms, and its marks are the means around their 10% and 90% points. Its count includes its share of the bonds, so a formally empty shell has one too.", "Energies are from the Fermi level, and states are counted down to −17 eV. A shell may have gaps between its marks, so its centre is a mean and needn't be a level. Weight in a distant band can pull a mark far out, and the centre too.", "Densities of states are of both spins, and are converged to about 5%, except beside narrow peaks and in dips. Those at the Fermi level are averaged over about 0.1 eV, so beside a steep edge they take in its tail.", "The rest of the states lies in shells that aren't named, such as most elements' outer s, or in no orbital, as between the atoms. Most metals' empty p shells aren't projected on, so their neighbours' counts and shares take in part of that weight."], "caution": "The crystal's structure or ground state is in some doubt; see the notes after the results.", "values": {"filled_shells": {"Nb 4d": {"electrons_per_atom": 4.0, "centre_eV": -2.61, "lower_mark_eV": -6.8, "upper_mark_eV": -0.6}, "C 2p": {"electrons_per_atom": 3.2, "centre_eV": -4.12, "lower_mark_eV": -5.5, "upper_mark_eV": -2.3}}, "states_at_the_fermi_level_per_eV_per_atom": 0.4, "mean_states_per_eV_per_atom_in_ranges_from_the_fermi_level": {"−1.5 to 0 eV": 0.64, "−0.3 to 0 eV": 0.37, "0 to 0.3 eV": 0.39, "0 to 1.5 eV": 0.45}, "shares_at_the_fermi_level_percent": {"Nb 4d": 80, "C 2p": 7, "the rest": 13}, "states_at_the_fermi_level_per_eV_per_atom_of_its_element": {"Nb 4d": 0.48, "C 2p": 0.079}}, "structure": {"cell": {"a": 4.936, "b": 5.529, "c": 3.079}, "sites": [["Nb", "4g", 0.2419, 0.3466, 0], ["C", "2a", 0, 0, 0]], "relaxed_in": "r²SCAN", "starting_structure": "a calculated one from the Open Quantum Materials Database"}, "ground_state": {"method": "r²SCAN", "program": "our DFT code", "energy_above_hull_meV_per_atom": 11, "magnetic_order": "none"}, "notes_on_the_results": {"notes": ["Within 1.5 eV of the Fermi level the density of states, per eV and atom and averaged over about 0.1 eV, is highest (0.79) at −1.05 eV. Within 1.5 eV of the Fermi level it is lowest (0.36) at −0.15 eV.", "The remaining notes are on the crystal's structure and ground state.", "The crystal lies 11 meV per atom above another structure of this formula, one from the Materials Project in space group Pnma."]}, "run_times": {"this_property": ["Our DFT code, r²SCAN single point with density of states (6 atoms, 588 k-points, 3,276-point k-mesh for the density of states): 13 s on 16 vCPUs (AMD EPYC)."]}}